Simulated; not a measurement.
{"formula": "SrBi2Se4", "space_group": "Cmcm", "property": "refractive index and optical absorption", "method": {"name": "r²SCAN with spin–orbit coupling, by independent particles, with the shift that would give HSE06's gap without the coupling, and without excitons, local fields or phonons", "program": "dft", "known_error": "In our tests it missed 15 measured gaps of compounds of Tl, Pb or Bi by 0.4 eV on average, mostly too low, and eight refractive indices were 4% too high."}, "notes": ["Each transition is smeared by 0.1 eV, which limits how well an onset is placed.", "The remaining notes are on the crystal's structure and ground state.", "The ground state's two gaps alone don't show whether spin–orbit coupling has inverted the bands.", "Without spin–orbit coupling, the gap in r²SCAN+rVV10 of a compound of Pb, Bi or Po can be far wider than the real one, as it is in PbTe and Bi₂Te₃.", "With spin–orbit coupling a gap in r²SCAN+rVV10 is usually too narrow, unless the bands are inverted, so it needn't be nearer the real one than the gap without."], "values": {"refractive_index_at_long_wavelengths": 3.95, "electronic_permittivity": 15.6, "refractive_index_at_589_nm": 4.38, "refractive_index_at_589_nm_by_polarisation": {"along a": 4.51, "along b": 4.36, "along c": 4.28}, "birefringence_at_long_wavelengths": 0.36, "birefringence_at_589_nm": 0.23, "abbe_number": null, "onset_of_direct_absorption_at_1_per_μm_eV": 0.66, "onset_above_band_gap_eV": 0.24, "onset_of_direct_absorption_at_10_per_μm_eV": 1.48, "direct_absorption_at_589_nm_per_μm": 36, "efficiency_of_an_ideal_solar_cell_0.5_μm_thick_by_direct_absorption_percent": 9.6}, "structure": {"cell": {"a": 4.18, "b": 13.761, "c": 14.245}, "sites": [["Sr", "4c", 0, 0.1133, 0.25], ["Bi", "8f", 0, 0.3656, 0.0713], ["Se", "4a", 0, 0, 0], ["Se", "4c", 0, 0.4545, 0.25], ["Se", "8f", 0, 0.2732, 0.6183]], "relaxed_in": "r²SCAN+rVV10", "starting_structure": "a calculated one from the Alexandria database"}, "ground_state": {"method": "r²SCAN+rVV10", "program": "dft", "energy_above_hull_meV_per_atom": 34, "magnetic_order": "none"}, "notes_on_the_results": {"notes": ["Every transition is moved up by 0.20 eV, which without the coupling would make the least direct gap 1.19 eV, as in HSE06. The coupling narrows r²SCAN's least direct gap by 0.77 eV, to 0.22 eV, which the shift makes 0.42 eV. It narrows r²SCAN's band gap by 0.77 eV, and the same change turns the 1.19 eV in HSE06 into 0.42 eV.", "The polarisations' onsets lie close together: their spread, from where one reaches 1 per μm to where all do, is 0.03 eV.", "Up to 7 eV, the mean ε₂, smoothed by 0.1 eV, has a peak of 19 at 2.7 eV.", "Light of 589 nm lies above the direct gap, so the index there is the real part of a complex one, which we haven't tested and which can change fast with the wavelength. The mean index doesn't rise from 656 nm to 486, where it is 4.48 and 4.15, so it has no Abbe number.", "Sunlight (AM1.5G) offers 66.8 mA/cm² above the band gap of 0.42 eV, of which a film 500 nm thick on a mirror, with no reflection at its front, absorbs 60.7. With only the radiative loss of a perfect absorber with that gap, a film's efficiency would be 9.6%.", "Without the coupling, by the same functional and shift, absorption would reach 1 per μm at 1.47 eV, which is 0.28 eV above its band gap of 1.19 eV; the spread between polarisations would be 0.13 eV; at 589 nm the absorption would be 11 per μm and the index 4.71; a film's efficiency would be 26.2%."]}, "run_times": {"this_property": ["r²SCAN single point, 2 runs (14 atoms): 12 s (24 k-points) and 26 s (96 k-points) on 4 vCPUs (AMD EPYC).", "r²SCAN single point with band energies (14 atoms, 80 k-points, bands at 84 k-points): 20 s on 16 vCPUs (AMD EPYC).", "r²SCAN single point with band energies (14 atoms, 80 k-points, bands at 18 k-points): 26 s on 4 vCPUs (AMD EPYC).", "HSE06 single point with band energies (14 atoms, 40 k-points, bands at 4 k-points): 28 s on 32 vCPUs (AMD EPYC).", "r²SCAN+SOC single point with band energies (14 atoms, 48 k-points, with a search for the band edges over many further k-points): 22 s on 16 vCPUs (AMD EPYC).", "r²SCAN+SOC ground state and band symmetries (14 atoms, 72 k-points): 2.4 min on 16 vCPUs (AMD EPYC).", "r²SCAN+SOC single point with independent-particle optics (14 atoms, 180 k-points, 1,440-point k-mesh for the optics, 374 bands): 19 min on 16 vCPUs (AMD EPYC).", "r²SCAN single point with independent-particle optics (14 atoms, 180 k-points, 1,440-point k-mesh for the optics, 187 bands): 1.8 min on 16 vCPUs (AMD EPYC).", "r²SCAN single point with independent-particle optics (14 atoms, 80 k-points, 40-point k-mesh for the optics, 187 bands, k·p interpolation between the k-points): 2.1 min on 4 vCPUs (AMD EPYC).", "Together these used 6.7 vCPU-hours."]}}